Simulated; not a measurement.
{"series": "A free film of a compound in the phase cubic (Fm-3m) with (111) faces, 3 layers of cations thick, at its crystal's own lattice, bare", "what_changes": "the compound", "about": "These values are gathered from the members' own records, and the series may have further members that aren't given here. A pair of members is compared in the methods that have both. The methods disagree on it if two put it in opposite orders, each by more than any stated margin, and it's otherwise too close to tell if one is within that margin. Signs are counted likewise. A percentage is null where the mean size is within the margin. Agreement between methods doesn't show that they're right.", "quantities": [{"quantity": "the mean surface energy of its two faces, in J/m²", "methods_and_checks": ["Single points, in VASP unless another code is named, on r²SCAN+rVV10 structures that the learned potential PET-MAD searched, at 0 K with static nuclei. One-shot HSE06 is HSE06's energy and levels on r²SCAN+rVV10's orbitals, without self-consistency. r²SCAN+rVV10's bare surface energies, as means over Wulff shapes, against 17 measured on oxides, nearly all by calorimetry on powders: 28% off on average (our mark is 25%), and 7 are too large in size; the changes between them are 79% off (mark 50%), and 37 of 49 go the right way. This missed our marks. The measurements disagree too: monoclinic ZrO2 has 3.45 J/m² by its heat of solution (Radha et al., 2009), and 1.93 by that of adsorbing water (Drazin and Castro, 2015). r²SCAN+rVV10's shifts of the outer atoms, against 18 from diffraction on TiO2, Al2O3, MgO and ZnO: 64% off on average (our mark is 40%), and 12 are too large in size; 16 of 18 have the right sign. This missed our marks. A search with twice the effort, from another seed, found a lower form, by over 0.02 J/m², in 0 of 40 bare films that keep their phase. The largest gain was 0.00 J/m², or 0% of their mean surface energy. The records give the forms so found, but a film with no such start may have missed as much."], "members": [{"member": "HfO2", "note": "It keeps its phase only while its symmetry is held.", "r²SCAN+rVV10": 1.345, "r²SCAN": 1.094, "PBEsol": 1.05, "LDA": 1.306, "one-shot HSE06": 0.989, "HSE06": 0.987}, {"member": "ZrO2", "note": "It keeps its phase only while its symmetry is held.", "r²SCAN+rVV10": 1.275, "r²SCAN": 1.043, "PBEsol": 1.03, "LDA": 1.277, "one-shot HSE06": 0.976, "HSE06": 0.977}], "agreement": {"margin": 0.02, "all methods": {"on_each_member's_sign": {"agree": 2, "disagree": 0}, "on_each_pair's_order": {"agree": 0, "disagree": 0, "too_close_to_tell": 1}}, "r²SCAN against r²SCAN+rVV10": {"on_each_member's_sign": {"agree": 2, "disagree": 0}, "on_each_pair's_order": {"agree": 1, "disagree": 0}, "mean_difference": -0.241, "mean_absolute_difference_as_percent_of_the_mean_size": 18.4, "mean_absolute_difference_in_changes_between_members_as_percent_of_their_mean_size": 27.1}, "PBEsol against r²SCAN+rVV10": {"on_each_member's_sign": {"agree": 2, "disagree": 0}, "on_each_pair's_order": {"agree": 0, "disagree": 0, "too_close_to_tell": 1}, "mean_difference": -0.27, "mean_absolute_difference_as_percent_of_the_mean_size": 20.6, "mean_absolute_difference_in_changes_between_members_as_percent_of_their_mean_size": 71.4}, "LDA against r²SCAN+rVV10": {"on_each_member's_sign": {"agree": 2, "disagree": 0}, "on_each_pair's_order": {"agree": 1, "disagree": 0}, "mean_difference": -0.0185, "mean_absolute_difference_as_percent_of_the_mean_size": 1.6, "mean_absolute_difference_in_changes_between_members_as_percent_of_their_mean_size": 58.6}, "one-shot HSE06 against r²SCAN+rVV10": {"on_each_member's_sign": {"agree": 2, "disagree": 0}, "on_each_pair's_order": {"agree": 0, "disagree": 0, "too_close_to_tell": 1}, "mean_difference": -0.327, "mean_absolute_difference_as_percent_of_the_mean_size": 25.0, "mean_absolute_difference_in_changes_between_members_as_percent_of_their_mean_size": 81.4}, "HSE06 against r²SCAN+rVV10": {"on_each_member's_sign": {"agree": 2, "disagree": 0}, "on_each_pair's_order": {"agree": 0, "disagree": 0, "too_close_to_tell": 1}, "mean_difference": -0.328, "mean_absolute_difference_as_percent_of_the_mean_size": 25.0, "mean_absolute_difference_in_changes_between_members_as_percent_of_their_mean_size": 85.7}}}, {"quantity": "the film's energy over the compound's usual crystal, in meV per cation", "methods_and_checks": ["Single points, in VASP unless another code is named, on r²SCAN+rVV10 structures that the learned potential PET-MAD searched, at 0 K with static nuclei. One-shot HSE06 is HSE06's energy and levels on r²SCAN+rVV10's orbitals, without self-consistency. r²SCAN+rVV10's bare surface energies, as means over Wulff shapes, against 17 measured on oxides, nearly all by calorimetry on powders: 28% off on average (our mark is 25%), and 7 are too large in size; the changes between them are 79% off (mark 50%), and 37 of 49 go the right way. This missed our marks. The measurements disagree too: monoclinic ZrO2 has 3.45 J/m² by its heat of solution (Radha et al., 2009), and 1.93 by that of adsorbing water (Drazin and Castro, 2015). r²SCAN+rVV10's shifts of the outer atoms, against 18 from diffraction on TiO2, Al2O3, MgO and ZnO: 64% off on average (our mark is 40%), and 12 are too large in size; 16 of 18 have the right sign. This missed our marks. A search with twice the effort, from another seed, found a lower form, by over 0.02 J/m², in 0 of 40 bare films that keep their phase. The largest gain was 0.00 J/m², or 0% of their mean surface energy. The records give the forms so found, but a film with no such start may have missed as much."], "members": [{"member": "HfO2", "note": "It keeps its phase only while its symmetry is held.", "r²SCAN+rVV10": 818.8, "r²SCAN": 734.1, "PBEsol": 683.8, "LDA": 763.6, "one-shot HSE06": 690.6, "HSE06": 688.9}, {"member": "ZrO2", "note": "It keeps its phase only while its symmetry is held.", "r²SCAN+rVV10": 730.7, "r²SCAN": 652.4, "PBEsol": 622.2, "LDA": 688.8, "one-shot HSE06": 628.0, "HSE06": 624.1}], "agreement": {"margin": 3.0, "all methods": {"on_each_member's_sign": {"agree": 2, "disagree": 0}, "on_each_pair's_order": {"agree": 1, "disagree": 0}}, "r²SCAN against r²SCAN+rVV10": {"on_each_member's_sign": {"agree": 2, "disagree": 0}, "on_each_pair's_order": {"agree": 1, "disagree": 0}, "mean_difference": -81.5, "mean_absolute_difference_as_percent_of_the_mean_size": 10.5, "mean_absolute_difference_in_changes_between_members_as_percent_of_their_mean_size": 7.3}, "PBEsol against r²SCAN+rVV10": {"on_each_member's_sign": {"agree": 2, "disagree": 0}, "on_each_pair's_order": {"agree": 1, "disagree": 0}, "mean_difference": -122.0, "mean_absolute_difference_as_percent_of_the_mean_size": 15.7, "mean_absolute_difference_in_changes_between_members_as_percent_of_their_mean_size": 30.1}, "LDA against r²SCAN+rVV10": {"on_each_member's_sign": {"agree": 2, "disagree": 0}, "on_each_pair's_order": {"agree": 1, "disagree": 0}, "mean_difference": -48.6, "mean_absolute_difference_as_percent_of_the_mean_size": 6.3, "mean_absolute_difference_in_changes_between_members_as_percent_of_their_mean_size": 15.1}, "one-shot HSE06 against r²SCAN+rVV10": {"on_each_member's_sign": {"agree": 2, "disagree": 0}, "on_each_pair's_order": {"agree": 1, "disagree": 0}, "mean_difference": -115.0, "mean_absolute_difference_as_percent_of_the_mean_size": 14.9, "mean_absolute_difference_in_changes_between_members_as_percent_of_their_mean_size": 28.9}, "HSE06 against r²SCAN+rVV10": {"on_each_member's_sign": {"agree": 2, "disagree": 0}, "on_each_pair's_order": {"agree": 1, "disagree": 0}, "mean_difference": -118.0, "mean_absolute_difference_as_percent_of_the_mean_size": 15.3, "mean_absolute_difference_in_changes_between_members_as_percent_of_their_mean_size": 26.4}}}, {"quantity": "the film's gap, in eV", "methods_and_checks": ["Single points, in VASP unless another code is named, on r²SCAN+rVV10 structures that the learned potential PET-MAD searched, at 0 K with static nuclei. One-shot HSE06 is HSE06's energy and levels on r²SCAN+rVV10's orbitals, without self-consistency. The crystals' ionisation energies in HSE06, one-shot or self-consistent, against 9 from photoemission on oxides and GaN: 7% off on average (our mark is 10%), and 3 are too large in size; the changes between them are 71% off (mark 50%), and 24 of 27 go the right way. This missed our marks. A search with twice the effort, from another seed, found a lower form, by over 0.02 J/m², in 0 of 40 bare films that keep their phase. The largest gain was 0.00 J/m², or 0% of their mean surface energy. The records give the forms so found, but a film with no such start may have missed as much. One-shot gaps are wider than self-consistent ones by 10% in TiO2, 32% in CeO2, and within 5% of them in our other compounds that had both."], "members": [{"member": "HfO2", "note": "It keeps its phase only while its symmetry is held.", "r²SCAN+rVV10": 4.7, "one-shot HSE06": 5.89, "HSE06": 5.78}, {"member": "ZrO2", "note": "It keeps its phase only while its symmetry is held.", "r²SCAN+rVV10": 4.16, "one-shot HSE06": 5.37, "HSE06": 5.26}], "agreement": {"margin": 0.05, "all methods": {"on_each_member's_sign": {"agree": 2, "disagree": 0}, "on_each_pair's_order": {"agree": 1, "disagree": 0}}, "one-shot HSE06 against r²SCAN+rVV10": {"on_each_member's_sign": {"agree": 2, "disagree": 0}, "on_each_pair's_order": {"agree": 1, "disagree": 0}, "mean_difference": 1.2, "mean_absolute_difference_as_percent_of_the_mean_size": 27.1, "mean_absolute_difference_in_changes_between_members_as_percent_of_their_mean_size": 3.7}, "HSE06 against r²SCAN+rVV10": {"on_each_member's_sign": {"agree": 2, "disagree": 0}, "on_each_pair's_order": {"agree": 1, "disagree": 0}, "mean_difference": 1.09, "mean_absolute_difference_as_percent_of_the_mean_size": 24.6, "mean_absolute_difference_in_changes_between_members_as_percent_of_their_mean_size": 3.7}}}, {"quantity": "the crystal's ionisation energy through the film's faces, as their mean, in eV", "methods_and_checks": ["Single points, in VASP unless another code is named, on r²SCAN+rVV10 structures that the learned potential PET-MAD searched, at 0 K with static nuclei. One-shot HSE06 is HSE06's energy and levels on r²SCAN+rVV10's orbitals, without self-consistency. The crystals' ionisation energies in HSE06, one-shot or self-consistent, against 9 from photoemission on oxides and GaN: 7% off on average (our mark is 10%), and 3 are too large in size; the changes between them are 71% off (mark 50%), and 24 of 27 go the right way. This missed our marks. A search with twice the effort, from another seed, found a lower form, by over 0.02 J/m², in 0 of 40 bare films that keep their phase. The largest gain was 0.00 J/m², or 0% of their mean surface energy. The records give the forms so found, but a film with no such start may have missed as much. One-shot gaps are wider than self-consistent ones by 10% in TiO2, 32% in CeO2, and within 5% of them in our other compounds that had both."], "members": [{"member": "HfO2", "note": "It keeps its phase only while its symmetry is held.", "r²SCAN+rVV10": 7.14, "one-shot HSE06": 7.84, "HSE06": 7.8}, {"member": "ZrO2", "note": "It keeps its phase only while its symmetry is held.", "r²SCAN+rVV10": 7.14, "one-shot HSE06": 7.84, "HSE06": 7.8}], "agreement": {"margin": 0.05, "all methods": {"on_each_member's_sign": {"agree": 2, "disagree": 0}, "on_each_pair's_order": {"agree": 0, "disagree": 0, "too_close_to_tell": 1}}, "one-shot HSE06 against r²SCAN+rVV10": {"on_each_member's_sign": {"agree": 2, "disagree": 0}, "on_each_pair's_order": {"agree": 0, "disagree": 0, "too_close_to_tell": 1}, "mean_difference": 0.7, "mean_absolute_difference_as_percent_of_the_mean_size": 9.8, "mean_absolute_difference_in_changes_between_members_as_percent_of_their_mean_size": null}, "HSE06 against r²SCAN+rVV10": {"on_each_member's_sign": {"agree": 2, "disagree": 0}, "on_each_pair's_order": {"agree": 0, "disagree": 0, "too_close_to_tell": 1}, "mean_difference": 0.66, "mean_absolute_difference_as_percent_of_the_mean_size": 9.2, "mean_absolute_difference_in_changes_between_members_as_percent_of_their_mean_size": null}}}, {"quantity": "the mean surface stress, in N/m", "methods_and_checks": ["Single points, in VASP unless another code is named, on r²SCAN+rVV10 structures that the learned potential PET-MAD searched, at 0 K with static nuclei. One-shot HSE06 is HSE06's energy and levels on r²SCAN+rVV10's orbitals, without self-consistency. It hasn't been checked against measurements. A search with twice the effort, from another seed, found a lower form, by over 0.02 J/m², in 0 of 40 bare films that keep their phase. The largest gain was 0.00 J/m², or 0% of their mean surface energy. The records give the forms so found, but a film with no such start may have missed as much."], "members": [{"member": "HfO2", "note": "It keeps its phase only while its symmetry is held.", "r²SCAN+rVV10": 6.17}, {"member": "ZrO2", "note": "It keeps its phase only while its symmetry is held.", "r²SCAN+rVV10": 5.64}]}]}